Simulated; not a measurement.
{"formula": "Cs2PuO5", "space_group": "P4/mmm", "property": "band gap", "method": {"name": "HSE06, without phonons or spin–orbit coupling, but for the values that name the coupling", "program": "dft", "known_error": "In our three tests on gaps that end in an empty f level, HSE06 without spin–orbit coupling lay 0 to 1.1 eV above the measured optical gap."}, "notes": ["The change that spin–orbit coupling makes to the gap is from HSE06 made self-consistent with it.", "The remaining notes are on the crystal's structure and ground state.", "Another structure of this formula, one from Alexandria in space group P4/mmm too, with much the same sites, lies 9 meV per atom below the crystal.", "The ground state's two gaps alone don't show whether spin–orbit coupling has inverted the bands."], "structure": {"cell": {"a": 6.57, "c": 4.312}, "sites": [["Cs", "2e", 0, 0.5, 0.5], ["Pu", "1a", 0, 0, 0], ["O", "1b", 0, 0, 0.5], ["O", "4j", 0.2008, 0.2008, 0]], "relaxed_in": "r²SCAN+rVV10", "starting_structure": "a calculated one from the Alexandria database"}, "values": {"band_gap_eV": 2.25, "gap_type": "indirect", "valence_top_at": "X", "conduction_bottom_at": "Z", "least_direct_gap_eV": 2.29, "least_direct_gap_at": "X", "band_gap_with_spin_orbit_eV": 1.65, "least_direct_gap_with_spin_orbit_eV": 1.82}, "ground_state": {"method": "r²SCAN+rVV10", "program": "dft", "energy_above_hull_meV_per_atom": 96, "band_gap_eV": 0.45, "band_gap_with_spin_orbit_eV": 0.12, "magnetic_order": "none"}, "run_times": {"this_property": ["HSE06 single point with band energies (8 atoms, 108 k-points, bands at 4 k-points): 66 s on 16 vCPUs (Intel Xeon).", "HSE06+SOC single point with band energies (8 atoms, 108 k-points, bands at 1 k-point): 3.2 min on 16 vCPUs (AMD EPYC).", "Together these used 70 vCPU-minutes."]}}